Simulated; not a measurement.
{"formula": "Ta4FeGa", "space_group": "P4/mcc", "property": "magnetocrystalline anisotropy and orbital moments", "method": {"name": "r²SCAN with spin–orbit coupling, in the projected form, by second variation, summed by tetrahedra", "program": "dft", "known_error": "On 20 ferromagnetic metals in our tests, given their measured structures and orders, it had the measured easy direction for 16 and the anisotropy constant within a factor of two for 10, but another order can reverse its sign. r²SCAN has no unique form for spins that can tilt. On 60 random magnets with small cells, in the DFT code but with smearing, older PAW data and coarser k-meshes, the spin–orbit part in its multicollinear form, which we trust less, differed from the projected form's by a median of 21%, and had the other sign for 6. In the projected form, second variation came within 10% of self-consistent runs for 56 of the 58 of those that had both."}, "notes": ["With so heavy an element, second variation can be a third off a self-consistent result.", "The anisotropy is for 0 K, and includes the dipolar energy. We haven't tested the orbital moments against measurements.", "The remaining notes are on the crystal's structure and ground state.", "r²SCAN puts the magnetic metals Cr, Fe and Co too low in energy beside many of their compounds, so one that has been made can seem unstable, most of all where that element is among its competing phases.", "r²SCAN can give a metal moments that are too large, or that the real one lacks, and can choose the wrong order."], "structure": {"cell": {"a": 6.273, "c": 4.993}, "sites": [["Ta", "8m", 0.1476, 0.3316, 0], ["Fe", "2a", 0, 0, 0.25], ["Ga", "2c", 0.5, 0.5, 0.25]], "relaxed_in": "r²SCAN", "starting_structure": "a calculated one, made by putting other elements into a structure from the Materials Project or the Crystallography Open Database and relaxing it with the learned potential PET-OMat"}, "values": {"anisotropy_constant_MJ_per_m3": -4.59, "anisotropy_energy_meV_per_magnetic_atom": -2.8, "easy_plane_at_right_angles_to": "c", "direction_is_clear_of_the_k_point_error": true, "orbital_moments_μB": {"spins along c": {"Ta": 0.001, "Fe": 0.095}, "spins along a": {"Ta": 0.011, "Fe": 0.032}}}, "ground_state": {"method": "r²SCAN", "program": "dft", "energy_above_hull_meV_per_atom": 25, "magnetic_order": "antiferromagnetic"}, "notes_on_the_results": {"notes": ["In the calculated order, spins are parallel out to 4.99 Å, and opposed in all of the Fe–Fe pairs at 6.27 Å and in all at 6.75 Å. The real crystal's pattern can be another.", "Spin–orbit coupling is added to the collinear state by second variation. In r²SCAN the spin moments within atomic spheres are Fe ±1.69 μB.", "The spins lie in the plane at right angles to c. Along c they cost 2.81 meV per magnetic atom more, so K = −4.59 MJ/m³, to within about 0.12 from the k-points and how they are summed.", "In meV per magnetic atom, the energy along a less that along c is made of −2.99 from spin–orbit coupling in second variation with smearing, +0.15 from removing the smearing and +0.03 from the dipolar fields between the atoms (without a sample's shape). Half the change in each element's spin–orbit energy is Ta −2.48, Fe −0.78, Ga −0.08. That splits what two elements cause together equally between them, and would add up to the first part if second order were exact.", "Orbital moments are means over a site's atoms, projected on orthogonalised (Löwdin) atomic orbitals, in second variation, and positive where parallel to the atom's spin.", "The dipolar part is summed over the spin density of the run without spin–orbit coupling. It leaves out each atom's field on itself, taking an atom to be all the points that lie nearest to it.", "In its projected form, r²SCAN sees the spin density only along the direction that is being tested, so a tilt of the spins away from that direction has no exchange field.", "The finest k-mesh has 864 points. The directions' energies are summed on it by tetrahedra, which have no smearing but converge more slowly with the k-mesh. The density, the spin and orbital moments and the elements' shares have a Gaussian smearing of 0.1 eV. The PAW data and the cutoff, of 561 eV, are the defaults of the DFT code."]}, "run_times": {"this_property": ["r²SCAN single point (24 atoms, 108 k-points, spin-polarised): 42 s on 8 vCPUs (Intel Xeon).", "NumPy and SciPy, dipolar sum over the spin density: 12 s on 8 vCPUs (Intel Xeon).", "r²SCAN single point with force-theorem magnetic anisotropy, continued from the converged state (24 atoms, 108 k-points, 864-point k-mesh for the non-self-consistent bands, spin-polarised): 14 min on 8 vCPUs (Intel Xeon).", "Together these used 2.0 vCPU-hours."]}}